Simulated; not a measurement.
{"material": "R-3m Bi₃Se₄(0001) on I4/mcm CoSn₂(100)", "family": "joints between two conductors", "design": {"substrate": "CoSn2", "film": "Bi3Se4", "fit": 1}, "method": "One abrupt interface between two stoichiometric slabs in vacuum, at 0 K, with the film strained to the substrate. Each crystal was relaxed beforehand in r²SCAN+rVV10 in VASP. The learned potential PET-MAD ranked its faces and endings, and with D3 chose the arrangement, and but for a ferromagnet set the film's thinning and inner displacements and each slab's far face, which DFT holds as they are. r²SCAN+rVV10 in our DFT code (PAW, 480 eV, dipole correction) relaxed up to 6 Å on each side of the interface, and the same atoms of each slab alone, for up to three pairs of endings. The values are those of the pair with the highest work of separation less what its two cuts cost in the potential.", "check_against_measurements": {"summary": "The works were compared with published values for 30 pairs. The 6 pairs of solid elements, whose values rest on estimated surface energies, were 0.27 J/m² off (root mean square), but the 24 of a metal on a carbide, nitride or boride, mostly measured as liquid drops and then raised by 28% (the median by which the solid metals' calculated surface energies exceed their liquids' measured surface tensions), were 1.3 J/m² too high on average, and their differences hardly beat predicting none (1.15 against 1.26 J/m²). The work functions of 41 faces, nearly all of elements, were 0.31 eV off, and 0.11 eV too low on average. Works between other compounds, and the distance, are unchecked. About a fifth of the library was added after this comparison: most of its magnets, ordered alloys and semimetals, every crystal of over 24 atoms, and those with Pr, Nd or a noble gas.", "properties": {"work of separation": {"bar": "missed, with an error in a change of 1.18 J/m², against a bar of 0.45 and 1.44 for predicting no change", "least_change_taken_as_resolved": "1.45 J/m²"}, "contact potential": {"bar": "missed, with an error in a change of 0.41 eV, against a bar of 0.30 and 0.82 for predicting no change", "least_change_taken_as_resolved": "0.45 eV"}}}, "warnings": ["Nothing tests whether the two crystals would react, or whether this interface could be grown. Other faces, endings or oxygen contents can give very different values."], "substrate": {"formula": "CoSn2", "space_group": "I4/mcm", "lattice_lengths_A": [6.29, 6.29, 5.416], "face": "(100)", "cells_in_the_ending": 1, "outer_planes_before_relaxing": "Sn₂, Co₂ at 1.0 Å, Sn₂ at 2.1 Å", "bare_work_function_eV": 4.43}, "film": {"formula": "Bi3Se4", "space_group": "R-3m", "lattice_lengths_A": [4.327, 4.327, 37.874], "face": "(0001)", "cells_in_the_ending": 1, "outer_planes_before_relaxing": "Se, Bi at 1.4 Å", "bare_work_function_eV": 4.45}, "fit": "9 cells of Bi₃Se₄(0001) on 4 of CoSn₂(100), with [11-20] along [01-2], in 136.3 Å² and 159 atoms; the film is strained by −3.1% and −3.6% in the plane and +5.5% along its normal", "values": {"work_of_separation_J_per_m2": 0.42, "shortest_distance_across_A": 2.86, "contact_potential_eV": 0.02}, "standard_errors": {}, "definitions": {"work_of_separation_J_per_m2": "The energy to part the interface into two relaxed slabs, with the film still strained.", "shortest_distance_across_A": "The shortest distance between an atom of the substrate and one of the film.", "contact_potential_eV": "The film's work function less the substrate's, on the bare faces that join."}, "search": ["the learned potential PET-MAD, with D3's dispersion, relaxed 32 placings, and has a work of separation of 0.39 J/m² for this one", "CoSn₂ ends, before relaxing and in one cell of its face, in Sn₂, Co₂ at 1.0 Å, Sn₂ at 2.1 Å", "Bi₃Se₄ ends, before relaxing and in one cell of its face, in Se, Bi at 1.4 Å"], "other_endings": [], "bonding": "shortest distance across 2.86 Å (Se–Sn, the film's atom first); contacts within 1.17 times their covalent radii and 0.7 Å of both atoms' shortest: Se–Sn 4.4 per nm² at 2.86–2.99 Å", "structure": {"cell_A": [[10.831, 6.29, 0.0], [-10.831, 6.29, 0.0], [0.0, 0.0, 38.4]], "symbols": "Sn Sn Co Co Sn Sn Sn Sn Co Co Sn Sn Sn Sn Co Co Sn Sn Sn Sn Co Co Sn Sn Sn Sn Co Co Sn Sn Sn Sn Co Co Sn Sn Sn Sn Co Co Sn Sn Sn Sn Co Co Sn Sn Sn Sn Co Co Sn Sn Sn Sn Co Co Sn Sn Sn Sn Co Co Sn Sn Sn Sn Co Co Sn Sn Sn Sn Co Co Sn Sn Sn Sn Co Co Sn Sn Sn Sn Co Co Sn Sn Sn Sn Co Co Sn Sn Se Bi Se Bi Se Bi Se Se Bi Se Bi Se Bi Se Se Bi Se Bi Se Bi Se Se Bi Se Bi Se Bi Se Se Bi Se Bi Se Bi Se Se Bi Se Bi Se Bi Se Se Bi Se Bi Se Bi Se Se Bi Se Bi Se Bi Se Se Bi Se Bi Se Bi Se", "substrate_atoms": 96, "positions_from_the_learned_potential_A": [[8.12, 4.79, 6.8], [-5.42, 7.78, 6.79], [-4.07, 9.43, 8.17], [-1.36, 9.43, 8.17], [-2.71, 7.29, 8.68], [5.41, 5.28, 8.68], [-5.42, 8.31, 10.03], [-2.71, 10.55, 10.03], [-1.35, 6.29, 11.02], [-4.06, 6.29, 11.02], [-0.0, 10.48, 12.05], [-2.71, 8.39, 12.05], [8.12, 5.24, 13.1], [-5.42, 7.34, 13.1], [-4.06, 9.43, 14.17], [-1.35, 9.43, 14.16], [-2.69, 7.4, 15.12], [5.42, 5.18, 15.1], [-5.4, 8.41, 16.44], [-2.7, 10.42, 16.5], [-1.34, 6.29, 16.99], [-4.06, 6.28, 16.98], [-0.0, 10.94, 18.37], [-2.71, 7.89, 18.39], [2.71, 4.79, 6.8], [-0.0, 1.49, 6.79], [1.35, 3.14, 8.17], [4.06, 3.14, 8.17], [-8.13, 7.29, 8.68], [-0.0, 5.28, 8.68], [-0.0, 2.02, 10.03], [2.71, 4.26, 10.03], [-6.77, 6.29, 11.02], [-9.48, 6.29, 11.02], [5.42, 4.19, 12.05], [2.71, 2.1, 12.05], [2.71, 5.24, 13.1], [0.0, 1.05, 13.1], [1.35, 3.14, 14.15], [4.06, 3.14, 14.17], [-8.14, 7.4, 15.1], [0.01, 5.17, 15.11], [-0.02, 2.14, 16.5], [2.7, 4.15, 16.46], [-6.78, 6.29, 16.97], [-9.49, 6.29, 16.98], [5.4, 4.59, 18.31], [2.72, 1.66, 18.31], [-8.12, 4.79, 6.8], [-0.0, 7.78, 6.79], [1.35, 9.43, 8.17], [4.06, 9.43, 8.17], [2.71, 7.29, 8.68], [-0.0, 11.57, 8.68], [-0.0, 8.31, 10.03], [2.71, 10.55, 10.03], [4.06, 6.29, 11.02], [1.35, 6.29, 11.02], [-5.42, 4.19, 12.05], [2.71, 8.39, 12.05], [-8.12, 5.24, 13.1], [-0.0, 7.34, 13.1], [1.35, 9.43, 14.17], [4.06, 9.44, 14.17], [2.72, 7.4, 15.1], [-0.02, 11.47, 15.11], [0.0, 8.43, 16.49], [2.69, 10.46, 16.45], [4.07, 6.28, 16.98], [1.37, 6.3, 16.98], [-5.44, 4.65, 18.33], [2.75, 7.96, 18.32], [-2.71, 4.79, 6.8], [5.41, 7.78, 6.79], [-4.07, 3.14, 8.17], [-1.36, 3.14, 8.17], [8.12, 7.29, 8.68], [-5.42, 5.28, 8.68], [5.41, 8.31, 10.03], [-2.71, 4.26, 10.03], [9.48, 6.29, 11.02], [6.77, 6.29, 11.02], [-0.0, 4.19, 12.05], [-2.71, 2.1, 12.05], [-2.71, 5.24, 13.1], [5.42, 7.34, 13.1], [-4.06, 3.14, 14.16], [-1.35, 3.14, 14.17], [8.12, 7.4, 15.12], [-5.41, 5.18, 15.1], [5.42, 8.43, 16.46], [-2.69, 4.16, 16.49], [9.47, 6.29, 16.99], [6.76, 6.28, 16.99], [0.05, 4.67, 18.39], [-2.75, 1.65, 18.36], [-1.64, 5.2, 31.61], [-2.83, 7.3, 30.11], [-4.04, 5.2, 28.04], [-5.23, 7.3, 26.31], [-2.84, 7.28, 24.56], [-4.05, 5.2, 22.48], [-5.2, 7.35, 20.96], [1.97, 7.29, 31.61], [0.78, 9.39, 30.11], [-0.43, 7.3, 28.04], [-1.62, 9.4, 26.31], [0.81, 9.38, 24.56], [-0.47, 7.31, 22.52], [-1.61, 9.43, 20.9], [-5.25, 3.1, 31.61], [-6.44, 5.2, 30.11], [3.18, 9.4, 28.04], [-8.84, 5.21, 26.31], [-6.43, 5.22, 24.57], [3.24, 9.42, 22.51], [-8.82, 5.18, 20.99], [1.97, 3.1, 31.61], [0.78, 5.2, 30.11], [-0.43, 3.11, 28.04], [-1.62, 5.21, 26.31], [0.76, 5.24, 24.57], [-0.4, 3.12, 22.53], [-1.6, 5.16, 20.96], [5.58, 5.2, 31.61], [4.39, 7.3, 30.11], [3.18, 5.2, 28.04], [1.99, 7.3, 26.31], [4.4, 7.29, 24.59], [3.16, 5.2, 22.58], [2.0, 7.33, 21.03], [-1.64, 1.0, 31.61], [-2.83, 3.1, 30.11], [6.8, 7.3, 28.04], [-5.23, 3.11, 26.31], [-2.81, 3.14, 24.58], [6.83, 7.34, 22.61], [-5.21, 3.11, 20.87], [-5.25, 7.29, 31.61], [4.39, 3.1, 30.11], [-7.65, 7.3, 28.04], [1.99, 3.11, 26.31], [4.4, 3.11, 24.56], [-7.61, 7.31, 22.5], [2.0, 3.08, 20.91], [-1.64, 9.39, 31.61], [8.0, 5.2, 30.11], [-4.04, 9.4, 28.04], [5.6, 5.21, 26.31], [8.04, 5.2, 24.61], [-3.99, 9.38, 22.52], [5.62, 5.23, 21.08], [-8.86, 5.2, 31.61], [0.78, 1.01, 30.11], [-0.43, 11.49, 28.04], [-1.62, 1.01, 26.31], [0.82, 1.02, 24.59], [-0.37, 11.48, 22.56], [-1.61, 1.02, 21.03]], "relaxed_positions_A": [[8.12, 4.79, 6.8], [-5.42, 7.78, 6.79], [-4.07, 9.43, 8.17], [-1.36, 9.43, 8.17], [-2.71, 7.29, 8.68], [5.41, 5.28, 8.68], [-5.42, 8.31, 10.03], [-2.71, 10.55, 10.03], [-1.35, 6.29, 11.02], [-4.06, 6.29, 11.02], [0.0, 10.48, 12.05], [-2.71, 8.39, 12.05], [8.12, 5.24, 13.1], [-5.42, 7.34, 13.1], [-4.06, 9.43, 14.18], [-1.35, 9.43, 14.15], [-2.69, 7.41, 15.14], [5.43, 5.18, 15.12], [-5.41, 8.39, 16.43], [-2.7, 10.44, 16.52], [-1.34, 6.3, 17.01], [-4.06, 6.27, 17.0], [-0.0, 10.94, 18.39], [-2.73, 7.88, 18.4], [2.71, 4.79, 6.8], [-0.0, 1.49, 6.79], [1.35, 3.14, 8.17], [4.06, 3.14, 8.17], [-8.13, 7.29, 8.68], [-0.0, 5.28, 8.68], [-0.0, 2.02, 10.03], [2.71, 4.26, 10.03], [-6.77, 6.29, 11.02], [-9.48, 6.29, 11.02], [5.42, 4.19, 12.05], [2.71, 2.1, 12.05], [2.71, 5.24, 13.1], [0.0, 1.05, 13.1], [1.35, 3.14, 14.16], [4.07, 3.14, 14.18], [-8.14, 7.4, 15.12], [0.01, 5.17, 15.13], [-0.01, 2.13, 16.52], [2.7, 4.15, 16.47], [-6.78, 6.29, 17.0], [-9.49, 6.29, 17.01], [5.41, 4.61, 18.32], [2.71, 1.66, 18.33], [-8.12, 4.79, 6.8], [-0.0, 7.78, 6.79], [1.35, 9.43, 8.17], [4.06, 9.43, 8.17], [2.71, 7.29, 8.68], [-0.0, 11.57, 8.68], [-0.0, 8.31, 10.03], [2.71, 10.55, 10.03], [4.06, 6.29, 11.02], [1.35, 6.29, 11.02], [-5.42, 4.19, 12.05], [2.71, 8.39, 12.05], [-8.12, 5.24, 13.1], [0.0, 7.34, 13.1], [1.35, 9.44, 14.18], [4.06, 9.44, 14.17], [2.71, 7.4, 15.12], [-0.02, 11.46, 15.14], [0.0, 8.43, 16.51], [2.69, 10.47, 16.45], [4.07, 6.28, 17.0], [1.37, 6.3, 17.0], [-5.44, 4.64, 18.33], [2.76, 7.94, 18.33], [-2.71, 4.79, 6.8], [5.41, 7.78, 6.79], [-4.07, 3.14, 8.17], [-1.36, 3.14, 8.17], [8.12, 7.29, 8.68], [-5.42, 5.28, 8.68], [5.41, 8.31, 10.03], [-2.71, 4.26, 10.03], [9.48, 6.29, 11.02], [6.77, 6.29, 11.02], [0.0, 4.19, 12.05], [-2.71, 2.1, 12.05], [-2.71, 5.24, 13.1], [5.42, 7.34, 13.1], [-4.06, 3.14, 14.17], [-1.35, 3.14, 14.19], [8.13, 7.4, 15.14], [-5.41, 5.17, 15.12], [5.42, 8.42, 16.47], [-2.68, 4.17, 16.48], [9.47, 6.29, 17.03], [6.77, 6.28, 17.01], [0.05, 4.69, 18.4], [-2.75, 1.65, 18.38], [-1.67, 5.2, 31.63], [-2.86, 7.3, 30.13], [-4.07, 5.21, 28.06], [-5.26, 7.31, 26.33], [-2.83, 7.3, 24.64], [-4.05, 5.22, 22.49], [-5.16, 7.32, 20.96], [1.94, 7.3, 31.63], [0.75, 9.4, 30.13], [-0.46, 7.31, 28.06], [-1.65, 9.4, 26.33], [0.81, 9.39, 24.6], [-0.56, 7.3, 22.48], [-1.58, 9.42, 20.87], [-5.28, 3.11, 31.63], [-6.47, 5.2, 30.13], [3.16, 9.4, 28.06], [-8.87, 5.21, 26.33], [-6.39, 5.22, 24.6], [3.2, 9.42, 22.53], [-8.84, 5.2, 21.02], [1.94, 3.11, 31.63], [0.75, 5.2, 30.13], [-0.46, 3.11, 28.06], [-1.65, 5.21, 26.33], [0.77, 5.23, 24.62], [-0.4, 3.15, 22.52], [-1.47, 5.15, 20.86], [5.55, 5.2, 31.63], [4.36, 7.3, 30.13], [3.16, 5.21, 28.06], [1.96, 7.31, 26.33], [4.39, 7.28, 24.61], [3.1, 5.18, 22.6], [2.03, 7.34, 21.04], [-1.67, 1.01, 31.63], [-2.86, 3.11, 30.13], [6.77, 7.31, 28.06], [-5.26, 3.11, 26.33], [-2.8, 3.12, 24.61], [6.8, 7.36, 22.62], [-5.19, 3.18, 20.9], [-5.28, 7.3, 31.63], [4.36, 3.11, 30.13], [-7.68, 7.31, 28.06], [1.96, 3.11, 26.33], [4.42, 3.12, 24.6], [-7.62, 7.32, 22.51], [2.04, 3.02, 20.87], [-1.67, 9.4, 31.63], [7.97, 5.2, 30.13], [-4.07, 9.4, 28.06], [5.57, 5.21, 26.33], [8.02, 5.23, 24.62], [-4.01, 9.35, 22.51], [5.62, 5.2, 21.11], [-8.89, 5.2, 31.63], [0.75, 1.01, 30.13], [-0.46, 11.5, 28.06], [-1.65, 1.02, 26.33], [0.82, 1.01, 24.61], [-0.39, 11.46, 22.58], [-1.62, 1.03, 21.07]], "largest_force_eV_per_A": 0.035}, "run_times": ["structure search with the learned potential PET-MAD and D3 (159 atoms): 206 s on 16 vCPUs (AMD EPYC).", "r²SCAN+rVV10 relaxation of a slab in our DFT code, 3 runs (63 to 159 atoms): 71 to 605 s each on 16 vCPUs (AMD EPYC, Intel Xeon).", "r²SCAN+rVV10 single point of a slab in our DFT code (159 atoms): 472 s on 60 vCPUs (AMD EPYC).", "r²SCAN+rVV10 single point of a slab in our DFT code, 2 runs (63 to 96 atoms): 93 to 610 s each on 16 vCPUs (AMD EPYC, Intel Xeon)."]}